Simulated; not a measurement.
{"formula": "Cs2Cu2Sb2Se5", "space_group": "P-1", "property": "electric field gradients and quadrupole couplings", "method": {"name": "r²SCAN+rVV10", "program": "dft", "known_error": "In our tests on 74 crystals, 83 quadrupole couplings of various elements lay typically 10% from the measured ones, and within 25% four times in five, though small ones can be far off."}, "notes": ["The gradients are for atoms at rest. Vzz is the tensor's principal value of largest size. A coupling is the size of eQVzz/h, for the isotope's tabulated quadrupole moment Q (Stone, IAEA, INDC(NDS)-0833, 2021). A site's number counts its element's sites in the structure's order.", "Spin–orbit coupling is left out, which can move the gradients at and beside Sb. In our tests it moved some heavy elements' by next to nothing, and Bi's in Bi₂Se₃ by over half.", "The remaining notes are on the crystal's structure and ground state.", "r²SCAN+rVV10 puts Cu's and Ag's filled d levels too high, so such a compound's gap is typically 0.6 to 1.1 eV too narrow, and can close."], "structure": {"cell": {"a": 7.589, "b": 8.762, "c": 10.285, "alpha": 91.85, "beta": 92.28, "gamma": 103.56}, "sites": [["Cs", "2i", 0.2354, 0.4467, 0.386], ["Cs", "2i", 0.2366, 0.302, 0.9041], ["Cu", "2i", 0.0947, 0.9913, 0.6094], ["Cu", "2i", 0.3734, 0.8691, 0.5719], ["Sb", "2i", 0.3006, 0.856, 0.8813], ["Sb", "2i", 0.3187, 0.9215, 0.2617], ["Se", "2i", 0.0161, 0.1154, 0.1862], ["Se", "2i", 0.0718, 0.8001, 0.4221], ["Se", "2i", 0.2434, 0.6793, 0.0872], ["Se", "2i", 0.3498, 0.6538, 0.7149], ["Se", "2i", 0.4155, 0.16, 0.6092]], "relaxed_in": "r²SCAN+rVV10", "starting_structure": "a measured one from the Crystallography Open Database"}, "values": {"sites": {"Cs1": {"Vzz_1e21_V_per_m2": -5.34, "asymmetry": 0.7, "isotope": "133Cs", "quadrupole_coupling_size_MHz": 0.443, "highest_NQR_line_MHz": 0.09}, "Cs2": {"Vzz_1e21_V_per_m2": -4.08, "asymmetry": 0.67, "isotope": "133Cs", "quadrupole_coupling_size_MHz": 0.339, "highest_NQR_line_MHz": 0.069}, "Cu1": {"Vzz_1e21_V_per_m2": 2.82, "asymmetry": 0.68, "Vzz_axis": "towards a neighbouring Se", "isotope": "63Cu", "quadrupole_coupling_size_MHz": 15.0, "highest_NQR_line_MHz": 8.05}, "Cu2": {"Vzz_1e21_V_per_m2": 3.83, "asymmetry": 0.35, "Vzz_axis": "at 85° to its shortest bond (to Se)", "isotope": "63Cu", "quadrupole_coupling_size_MHz": 20.4, "highest_NQR_line_MHz": 10.4}, "Sb1": {"Vzz_1e21_V_per_m2": -25.5, "asymmetry": 0.72, "isotope": "121Sb", "quadrupole_coupling_size_MHz": 335, "highest_NQR_line_MHz": 92.7}, "Sb2": {"Vzz_1e21_V_per_m2": -20.0, "asymmetry": 0.23, "isotope": "121Sb", "quadrupole_coupling_size_MHz": 263, "highest_NQR_line_MHz": 78.1}, "Se1": {"Vzz_1e21_V_per_m2": 33.1, "asymmetry": 0.5}, "Se2": {"Vzz_1e21_V_per_m2": 23.8, "asymmetry": 0.22}, "Se3": {"Vzz_1e21_V_per_m2": -30.3, "asymmetry": 0.32}, "Se4": {"Vzz_1e21_V_per_m2": 30.8, "asymmetry": 0.7}, "Se5": {"Vzz_1e21_V_per_m2": 21.2, "asymmetry": 0.49}}}, "ground_state": {"method": "r²SCAN+rVV10", "program": "dft", "energy_above_hull_meV_per_atom": 6, "magnetic_order": "none"}, "notes_on_the_results": {"notes": ["By Löwdin's projections, Cu1's d orbitals hold 9.81 electrons, and dxy + dx²−y² − (dxz + dyz)/2 − dz² is +0.01, with z along the axis of Vzz; Cu2's d orbitals hold 9.80 electrons, and dxy + dx²−y² − (dxz + dyz)/2 − dz² is +0.01, with z along the axis of Vzz. These counts move charge from anions to cations, so they compare only between sites with like neighbours, and to about 0.03 electron. A positive imbalance makes Vzz more positive, but uneven p orbitals, which aren't counted, often outweigh it."]}, "run_times": {"this_property": ["r²SCAN+rVV10 single point with electric field gradients (22 atoms, 72 k-points): 43 s on 16 vCPUs (AMD EPYC).", "r²SCAN+rVV10 single point (22 atoms, 72 k-points): 57 s on 16 vCPUs (AMD EPYC).", "Together these used 27 vCPU-minutes."]}}